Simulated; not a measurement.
{"film": "amorphous Ga–Zn oxide (Ga:Zn = 1:5)", "defect": "an oxygen vacancy", "method": "Plane-wave PAW DFT in VASP 6.6.1, with the potentials In_d, Ga_d_GW, Zn, O and H, at 450 eV, in a periodic amorphous cell of about 72 metal atoms, made self-consistent at the one k-point (¼, ¼, ¼). Each run begins with a rough one in PBEsol, which in a charged cell gives a BRMIX warning, as it starts from neutral atoms. Every run is a single point at a structure that r²SCAN relaxed in our DFT code, in a cell that a learned potential had quenched. A defect's structure is a minimum from a search about one site. It needn't be the lowest there, nor its charge the stable one. The cell has one defect for about 100 O, and a uniform background cancels any charge. Its O are matched to the perfect film's by the least movement, which also names any vacant site, and a distance from the defect is from the nearest of that site and its H. r²SCAN and LAK are meta-GGAs, and HSE06 is a screened hybrid. A quadrupole coupling, as NMR sees it, is C_Q = eQV_zz/h, where V_zz is the largest principal value in size of the electric field gradient at the nucleus, with the atoms at rest and no spin. η is that tensor's asymmetry, from 0 to 1, and near 1 the sign of C_Q means little. Q is 2.85783 for ²H, −25.58 for ¹⁷O, 772 for ¹¹⁵In, 107 for ⁷¹Ga and 122 for ⁶⁷Zn, in mb (Pyykkö, Mol. Phys. 116, 1328, 2018), the last good to 8%. The cores are frozen, so their polarisation is left out. The atoms described are any H, any hydroxyl's O, the nearest metal to any H on metal and, where electrons are trapped, the nearby metal or pair of metals whose spheres gain most s electrons in r²SCAN. Beside an H, those must also match the metals that hold the electrons in our DFT code. If that leaves no O or no metal, the most changed one is added, which is that within 4 Å whose 1s level the defect moves most, up or down. In, Ga and Zn count as bonded to O within 2.65, 2.35 and 2.5 Å, and to H within 2.45, 2.2 and 2.25, and H to O within 1.3.", "film's_making": "The film is modelled by 7 cubic, periodic and stoichiometric cells of 150 atoms, with no surface and no hydrogen of their own. A learned potential cooled each from a melt, at 30 K/ps from 1,900 to 700 K, at no pressure. Most compositions were cooled more slowly, but those like this one then tend to crystallise. 1 more of this film's cells was dropped for beginning to crystallise. r²SCAN relaxed the cells to zero pressure, though a cube keeps a shear stress of about 1 GPa, and aged them: it put a vacancy (neutral, and +2) or a proton at each O, or a hydride beside each metal atom, relaxed, undid that and relaxed again, and kept any form that was over 0.04 eV lower with no O–O or metal–metal bond. A wider search can still find lower ones. A sputtered or ALD film isn't made so, and its structure may differ.", "known_errors": "Against PySCF's r²SCAN with all electrons in 11 small molecules, the gradients at In, Ga and Zn were on average 10 to 12% too small with the usual potentials, and 2 to 4% with semicore ones, which free the next s and p shells. With either they were about 4% too small at O, and 3% too large at H. In four cells of amorphous InGaZnO₄, semicore potentials raised In's by 10%, Ga's by 9% and Zn's by 4%. No value here is corrected for that. In five defects' cells with the usual potentials, a cutoff of 600 eV or four k-points moved an element's in r²SCAN by under 1% on average. No larger cell was tried, and no second code has repeated a film.", "lab_check": "Against seven measured couplings of Zn, Ga and O in crystalline oxides and hydroxides, r²SCAN's median miss was 20%, which misses our bar of 15%, LAK's 20% and HSE06's 18%. r²SCAN's were 20 to 26% too small at three Ga, 43% at the one Zn, and up to 17% too large at three O. With semicore potentials, which we tried afterwards, its median miss was 18%. We found none at In or H, or in a film.", "series": "Quadrupole couplings: oxygen vacancies in amorphous Ga–Zn oxide (Ga:Zn = 1:5)", "cell": {"name": "cell 2, site 72", "atoms_with_no_defect": "Ga12 Zn60 O78", "side_Å": 12.43, "film's_density_g/cm³": 5.27}, "charge": "0", "metals_about_the_vacant_site_in_the_perfect_film": "GaZn2", "atoms_within_4_Å_of_the_defect_or_described_below,_by_their_numbers_in_this_cell,_xyz_in_Å": "the vacant site: 0.00 0.00 0.00; Ga 0: -0.13 -0.85 1.30; Zn 66: 1.49 0.61 -0.13; Zn 23: -0.34 -0.94 -1.38; O 86: 1.14 2.43 0.38; O 95: -0.28 0.43 2.70; O 138: 1.40 -1.93 1.51; O 100: -1.67 -1.81 1.52; O 121: -0.96 0.05 -2.96; O 122: 0.89 -2.42 -1.83; Zn 41: -1.71 1.62 2.20; O 93: 2.76 0.60 -1.61; Ga 7: -0.32 3.24 -0.27; Zn 59: 2.15 -2.54 -0.45; O 145: -1.88 -2.28 -1.72; O 84: -1.96 2.84 0.53; O 73: 3.34 0.40 1.23; Zn 62: -2.04 -2.99 0.06; Zn 15: -1.80 1.81 -2.80; Zn 67: 2.69 -0.85 2.62; O 131: -0.72 3.27 -2.02", "nuclei": [{"nucleus": "¹⁷O of atom 86", "is": "the most changed O within 4 Å", "neighbours_(and_how_many_O_each_metal_has)": "Ga at 1.79 Å (4 O), Zn at 1.92 Å (3 O), Zn at 1.93 Å (4 O)", "from_the_defect_Å": 2.71, "in_the_perfect_film": "Ga at 1.79 Å (4 O), Zn at 1.92 Å (4 O), Zn at 1.93 Å (4 O)", "moved_from_there_Å": 0.23, "in_the_perfect_film_in_r²SCAN": {"C_Q_MHz": -3.6, "η": 0.64}, "C_Q_MHz": {"r²SCAN": 3.89, "LAK": 3.59, "HSE06": 4.05}, "η": {"r²SCAN": 0.67, "LAK": 0.72, "HSE06": 0.69}}, {"nucleus": "⁷¹Ga of atom 0", "is": "a metal with a share of the trapped electrons", "neighbours": "O at 1.83, 1.89 and 1.90 Å; nearest metal Zn at 2.60 Å", "from_the_defect_Å": 1.55, "in_the_perfect_film": "O at 1.81, 1.85, 1.86 and 1.86 Å; nearest metal Zn at 3.03 Å", "moved_from_there_Å": 0.31, "s_electrons_gained_in_r²SCAN": 0.05, "in_the_perfect_film_in_r²SCAN": {"C_Q_MHz": -12.2, "η": 0.35}, "C_Q_MHz": {"r²SCAN": -15.4, "LAK": -15.4, "HSE06": -16.1}, "η": {"r²SCAN": 0.06, "LAK": 0.04, "HSE06": 0.06}}, {"nucleus": "⁶⁷Zn of atom 66", "is": "a metal with a share of the trapped electrons", "neighbours": "O at 1.92, 1.96 and 2.31 Å; nearest metal Ga at 2.60 Å", "from_the_defect_Å": 1.61, "in_the_perfect_film": "O at 1.93, 1.93, 1.96 and 2.08 Å; nearest metal Zn at 2.86 Å", "moved_from_there_Å": 0.35, "s_electrons_gained_in_r²SCAN": 0.05, "in_the_perfect_film_in_r²SCAN": {"C_Q_MHz": 18.5, "η": 0.43}, "C_Q_MHz": {"r²SCAN": 27.5, "LAK": 28.3, "HSE06": 28.6}, "η": {"r²SCAN": 0.16, "LAK": 0.12, "HSE06": 0.11}}], "other_atoms_within_4_Å": {"columns": "the atom (and its neighbours), its distance from the defect in Å, C_Q in MHz in the perfect film in r²SCAN, the same here in r²SCAN, LAK and HSE06, and η here in r²SCAN", "rows": ["Zn 23 (3 O, was 4 O) 1.71 23.5 15.9 16.6 16.7 0.73", "O 95 (Ga2Zn) 2.74 5.34 5.58 5.20 5.80 0.70", "O 138 (GaZn3) 2.83 -1.46 -1.72 -1.53 -1.80 0.66", "O 100 (GaZn2) 2.90 4.55 4.55 4.12 4.80 0.26", "O 121 (Zn4) 3.11 -1.32 1.72 1.69 1.70 0.16", "O 122 (Zn4) 3.16 3.09 2.85 2.58 2.99 0.87", "Zn 41 (4 O) 3.22 26.9 28.0 28.4 28.5 0.46", "O 93 (GaZn2) 3.26 -4.58 4.76 4.46 4.92 0.95", "Ga 7 (4 O) 3.26 29.7 26.3 26.3 27.3 0.62", "Zn 59 (4 O) 3.36 -30.4 -29.6 -30.0 -31.0 0.54", "O 145 (Zn4, was Zn5) 3.42 -1.63 -1.84 -1.80 -1.89 0.66", "O 84 (Ga2Zn2) 3.49 -2.09 -1.89 -1.88 -1.88 0.42", "O 73 (GaZn3) 3.58 3.48 4.00 3.81 4.14 0.55", "Zn 62 (4 O) 3.62 23.4 23.2 23.6 23.7 0.13", "Zn 15 (4 O) 3.79 -6.6 -6.1 -6.2 -6.5 0.63", "Zn 67 (4 O) 3.85 -17.1 -17.5 -17.6 -18.2 0.33", "O 131 (GaZn2) 3.91 4.05 3.90 3.57 4.08 0.65"]}, "run_times": ["r²SCAN ground state, with core levels and field gradients, in VASP, 2 runs (149 to 150 atoms): 541 to 567 s each on 16 vCPUs (AMD EPYC).", "LAK ground state, with core levels and field gradients, in VASP (149 atoms): 483 s on 16 vCPUs (AMD EPYC).", "HSE06 ground state, with core levels and field gradients, in VASP (149 atoms): 2,806 s on 16 vCPUs (AMD EPYC)."]}